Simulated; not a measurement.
{"formula": "Nb3SIBr6", "space_group": "P3m1", "property": "Bader charges", "method": {"name": "r²SCAN+rVV10, with Bader's analysis of the density", "program": "our DFT code", "known_error": "In our tests on over 100 crystals, our DFT code's and VASP's mean charges of an element differed by 0.01 e in the median, and by about 0.3 e at most, in perchlorates, where our DFT code's match a calculation with all the electrons."}, "notes": ["Sites are numbered by element in the order of the structure's list, and are given only where an element's atoms differ by 0.05 e or more.", "A Bader charge is not an oxidation state: in a salt it's usually smaller, and in an alloy it also counts how the atoms share the space.", "Our own script averages the atoms' charges, and gives any maximum of the density on a bond between two like atoms of a non-metal or metalloid to those atoms.", "The values leave out spin–orbit coupling."], "caution": "The crystal's structure or ground state is in some doubt; see the notes after the results.", "structure": {"cell": {"a": 7.209, "c": 6.353}, "sites": [["Nb", "3d", 0.133, 0.867, 0], ["S", "1a", 0, 0, 0.2734], ["I", "1b", "1/3", "2/3", 0.7482], ["Br", "3d", 0.5016, 0.4984, 0.2224], ["Br", "3d", 0.8325, 0.1675, 0.735]], "relaxed_in": "r²SCAN+rVV10", "starting_structure": "a calculated one, made by putting other elements into a structure from the Materials Project or the Crystallography Open Database and relaxing it with the learned potential PET-OMat"}, "values": {"mean_charges_e": {"Nb": 1.51, "S": -0.88, "I": -0.46, "Br": -0.53}, "charges_of_unlike_sites_e": {"Br1": -0.58, "Br2": -0.49}, "mean_basin_volumes_Å3": {"Nb": 14.0, "S": 25.6, "I": 35.6, "Br": 30.5}}, "ground_state": {"method": "r²SCAN+rVV10", "program": "our DFT code", "energy_above_hull_meV_per_atom": 3, "magnetic_order": "none"}, "notes_on_the_results": {"notes": ["The remaining notes are on the crystal's structure and ground state.", "At its size, the gap in r²SCAN+rVV10 is typically 20 to 40% too narrow, by our tests, and can be under half the real one."]}, "run_times": {"this_property": ["Our DFT code, r²SCAN+rVV10 single point with Bader charges (11 atoms, 150 k-points): 70 s on 4 vCPUs (Intel Xeon)."]}}